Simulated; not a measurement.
{"formula": "ZrPt5P", "space_group": "P4/mmm", "property": "Bader charges", "method": {"name": "r²SCAN, with Bader's analysis of the density", "program": "our DFT code", "known_error": "In our tests on over 100 crystals, our DFT code's and VASP's mean charges of an element differed by 0.01 e in the median, and by about 0.3 e at most, in perchlorates, where our DFT code's match a calculation with all the electrons."}, "notes": ["Sites are numbered by element in the order of the structure's list, and are given only where an element's atoms differ by 0.05 e or more.", "A Bader charge is not an oxidation state: in a salt it's usually smaller, and in an alloy it also counts how the atoms share the space.", "Our own script averages the atoms' charges, and gives any maximum of the density on a bond between two like atoms of a non-metal or metalloid to those atoms.", "Electrons between the atoms, as in an electride, count as an atom's unless the density has a maximum there.", "The values leave out spin–orbit coupling."], "values": {"mean_charges_e": {"Zr": 1.99, "Pt": -0.45, "P": 0.25}, "charges_of_unlike_sites_e": {"Pt1": -0.67, "Pt2": -0.39}, "mean_basin_volumes_Å3": {"Zr": 11.4, "Pt": 17.7, "P": 11.3}}, "structure": {"cell": {"a": 3.999, "c": 6.963}, "sites": [["Zr", "1a", 0, 0, 0], ["Pt", "1c", 0.5, 0.5, 0], ["Pt", "4i", 0, 0.5, 0.2932], ["P", "1d", 0.5, 0.5, 0.5]], "relaxed_in": "r²SCAN", "starting_structure": "a calculated one, made by putting other elements into a structure from the Materials Project or the Crystallography Open Database and relaxing it with the learned potential PET-OMat"}, "ground_state": {"method": "r²SCAN", "program": "our DFT code", "energy_above_hull_meV_per_atom": 2, "magnetic_order": "none"}, "run_times": {"this_property": ["Our DFT code, r²SCAN single point with Bader charges (7 atoms, 810 k-points): 20 s on 4 vCPUs (AMD EPYC)."]}}